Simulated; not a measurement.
{"formula": "Ag3PO4", "space_group": "P-43n", "property": "the band gap in LAK, TASK, mTASK or HLE17, semilocal stand-ins for a hybrid", "method": {"name": "a meta-GGA made for gaps, starting from the crystal as relaxed in r²SCAN", "program": "VASP 6.6.1", "settings": {"functional": "LAK"}, "run_in": "LAK", "in_general": "Each meta-GGA is self-consistent on the ground state's structure and magnetic order, without spin–orbit coupling. Against measured gaps, our mean signed errors for s–p semiconductors and for insulators over 4.5 eV were: TASK +0.1 and −0.5 eV, mTASK +0.4 and +0.5, LAK −0.2 and −2.4, HLE17 −0.3 and −1.7, and r²SCAN −0.6 and −2.5. All were low for oxides with empty d shells, and TASK averaged −0.7 in oxides and fluorides. VASP gives the levels, and our own scripts find the band edges. Any check in GPAW calls Libxc through a wrapper of our own for LAK and HLE17, and makes some of its PAW files afresh."}, "structure": {"cell": {"a": 6.019}, "sites": [["Ag", "6c", 0.25, 0.5, 0], ["P", "2a", 0, 0, 0], ["O", "8e", 0.1488, 0.1488, 0.1488]], "relaxed_in": "r²SCAN", "starting_structure": "a measured one from the Crystallography Open Database"}, "values": {"band_gap_in_LAK_in_eV": 0.82, "excess_of_the_least_direct_gap_over_the_band_gap_in_LAK_in_eV": 0.13}, "notes_on_the_results": {"notes": ["Band gap in LAK, by VASP, on the structure that r²SCAN gave: 0.82 eV, indirect, from M to Γ. The least direct gap is 0.95 eV, at Γ.", "Band gap in r²SCAN itself, by our DFT code in the ground state: 0.59 eV, indirect, from M to Γ."]}, "run_times": {"this_calculation": ["VASP, LAK ground state and band-edge search (16 atoms, 5×5×5 k-mesh): 4.8 min on 16 vCPUs (AMD EPYC)."]}}